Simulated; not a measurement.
{"formula": "BaLaNiRuO6", "space_group": "I-4", "property": "refractive index and optical absorption", "method": {"name": "r²SCAN+U by independent particles, moved to HSE06's gap, without excitons, local fields, phonons or spin–orbit coupling", "program": "dft", "known_error": "We have no test on magnets, and in our tests on 54 other crystals with direct gaps over 1.2 eV, it missed the refractive index measured below the gap by 3% on average."}, "notes": ["In a magnet one shift for all transitions is crude, and those within an ion's own shell, which colour many such crystals, are missing. Its magnetic order, with its orbitals, has less symmetry than the given structure, and so adds to any difference between polarisations. Domains, or warmth, would average that part out. r²SCAN+U misplaces the f levels of La, so the transitions from or to them are unreliable.", "The onsets share the error of HSE06's gap. In our tests on 44 magnetic insulators of 3d metals, HSE06 missed the measured gap, mostly an edge of absorption, by 0.7 eV on average, and was usually too wide.", "The remaining notes are on the crystal's structure and ground state.", "r²SCAN+U can choose the wrong magnetic order, or give one to a crystal that really has none."], "caution": "Some of these results are doubtful; see the notes after them.", "values": {"refractive_index_at_long_wavelengths": 2.42, "electronic_permittivity": 5.84, "refractive_index_at_589_nm": 2.59, "refractive_index_at_589_nm_by_polarisation": {"across c": 2.58, "along c": 2.6}, "birefringence_at_long_wavelengths": 0.039, "birefringence_at_589_nm": 0.037, "abbe_number": null, "onset_of_direct_absorption_at_1_per_μm_eV": 2.66, "onset_above_band_gap_eV": 0.08, "onset_of_direct_absorption_at_10_per_μm_eV": 2.89, "direct_absorption_at_589_nm_per_μm": 0, "efficiency_of_an_ideal_solar_cell_0.5_μm_thick_by_direct_absorption_percent": 9.4}, "structure": {"cell": {"a": 5.585, "c": 8.065}, "sites": [["Ba", "2a", 0, 0, 0], ["La", "2b", 0, 0, 0.5], ["Ni", "2c", 0, 0.5, 0.25], ["Ru", "2d", 0, 0.5, 0.75], ["O", "4f", 0, 0.5, 0.5072], ["O", "8g", 0.1997, 0.2127, 0.7335]], "relaxed_in": "r²SCAN+U (U = 2.4 eV on Ni)", "starting_structure": "a calculated one from the Alexandria database"}, "ground_state": {"method": "r²SCAN+U", "program": "dft", "energy_above_hull_meV_per_atom": 27, "magnetic_order": "antiferromagnetic"}, "notes_on_the_results": {"notes": ["Every transition is moved up by 1.18 eV, which makes the least direct gap 2.58 eV, as in HSE06. That is also its band gap.", "The transition across r²SCAN+U's least direct gap is weak: its Kane energy 2|p|²/m is 0.01 eV, as a mean over polarisations (0.02 across c and 0.00 along c). No transition at that point up to 3.0 eV higher has a mean Kane energy of 1 eV.", "Some polarisation reaches 1 per μm at 2.64 eV, and at 2.79 eV all of them do, a spread of 0.15 eV. By axis, it is first reached at 2.65 eV across c and 2.79 eV along c.", "Up to 10 eV, the mean ε₂, smoothed by 0.1 eV, has 5 peaks, of which the lowest in energy and the most prominent are 2.8 at 3.0 eV, 6.3 at 4.3 eV, 5.1 at 5.6 eV and 4.6 at 7.4 eV.", "The mean index rises by 0.2192 from 656 to 486 nm, for an Abbe number of 7.3, which doesn't count, since the crystal absorbs at or near those wavelengths.", "Sunlight (AM1.5G) offers 5.2 mA/cm² above the band gap of 2.58 eV, of which a film 500 nm thick on a mirror, with no reflection at its front, absorbs 4.5. With only the radiative loss of a perfect absorber with that gap, a film's efficiency would be 9.4%.", "The order of its spins splits polarisations that the given structure makes alike, so the spread of the onsets is unsure, and the birefringence may owe something to that order.", "HSE06 can hold up moments and open a false gap in a compound of a 4d or 5d metal that is really a metal, as many ruthenates and molybdates are.", "The remaining notes are on the crystal's structure and ground state.", "The crystal lies 27 meV per atom above another structure of this formula, one from our own calculations in space group P-1.", "A non-collinear magnetic order, of which none was calculated, is likely to be lower.", "In its magnetic order, a distortion shifts atoms by up to 0.01 Å, which is averaged out in the structure that is given.", "The crystal has moments on Ru, which has no U, and in our tests on such compounds the gap in r²SCAN+U was typically a third of HSE06's.", "The ground state leaves out spin–orbit coupling, which is strong on Ru, and can change or remove the moments, and with them the order and any gap."]}, "run_times": {"this_property": ["HSE06 single point with band energies (20 atoms, 30 k-points, bands at 6 k-points, spin-polarised): 40 s on 16 vCPUs (AMD EPYC).", "r²SCAN+U single point with independent-particle optics (20 atoms, 216 k-points, 202 bands, k·p interpolation between the k-points, spin-polarised): 2.1 min on 16 vCPUs (AMD EPYC).", "r²SCAN+U single point with independent-particle optics (20 atoms, 216 k-points, 1 k-point for the optics, 80 empty bands, spin-polarised): 3.1 min on 16 vCPUs (Intel Xeon).", "Together these used 93 vCPU-minutes."]}}